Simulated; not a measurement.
{"formula": "Fe3Se4", "space_group": "I4_1", "property": "magnetic ground state among collinear orders", "method": {"name": "r²SCAN", "program": "dft", "known_error": "On insulators without a U in our tests, it told rightly whether a magnet has a net moment or is an antiferromagnet in 124 of 135, missed measured ordered moments by 0.4 μB on average, and gave an order to 9 of 22 that really have none. Its competing phases and elements may have used any of our builds. Put on one zero, their energies agreed within 0.13 meV per atom in nine of ten, but about one magnetic run in fifty ended in another state."}, "notes": ["The moments are spins alone, and a site's is that within a sphere whose radius is about 0.4 of its atom's shortest bond.", "A label such as Fe1 counts that element's sites, in the structure's order.", "r²SCAN's large moments can open a gap in a chalcogenide or pnictide of Fe, Co or Ni that is really a metal, as FeSe is, though a real gap may also be over twice as wide."], "caution": "Some of these results are doubtful; see the notes after them.", "values": {"magnetic_order": "antiferromagnetic", "kind_of_order_is_decided_in_this_method": true, "net_moment_μB_per_formula_unit": 0.0, "site_moments_μB": {"Fe1": [3.23, -3.23], "Fe2": [3.1, -3.1], "Se1": [0.05, -0.05], "Se2": [0.04, -0.04]}, "list_of_orders": [{"order": "the ground state's order (spins opposed in half of the Fe–Fe pairs at 2.73 Å, all at 2.79 Å, none at 4.95 Å and all at 5.00 Å)", "energy_meV_per_magnetic_atom": -388}, {"order": "spins opposed in half of the Fe–Fe pairs at 2.73 Å, all at 2.79 Å, all at 4.95 Å and half at 5.00 Å", "energy_meV_per_magnetic_atom": -361}, {"order": "spins opposed in half of the Fe–Fe pairs at 2.73 Å, all at 2.79 Å, none at 4.95 Å and none at 5.00 Å", "energy_meV_per_magnetic_atom": -356}, {"order": "spins opposed in all of the Fe–Fe pairs at 2.73 Å, none at 2.79 Å, none at 4.95 Å and none at 5.00 Å", "energy_meV_per_magnetic_atom": -294}, {"order": "parallel spins", "energy_meV_per_magnetic_atom": 0}]}, "measured": ["Measured on Fe3Se4 (ordered NiAs type, C2/m): saturation moment per atom 0.0986 μB.", "Measured on Fe3Se4 (C2/m): saturation moment per atom 0.09857 μB (experimental value quoted from Adachi 1961)."], "structure": {"cell": {"a": 8.859, "c": 9.265}, "sites": [["Fe", "4a", 0, 0, 0], ["Fe", "8b", 0.1253, 0.2467, 0.1483], ["Se", "8b", 0.0031, 0.258, 0.3744], ["Se", "8b", 0.0206, 0.2621, 0.9151]], "relaxed_in": "r²SCAN", "starting_structure": "a calculated one from the Open Quantum Materials Database"}, "ground_state": {"method": "r²SCAN", "program": "dft", "energy_above_hull_meV_per_atom": 112}, "notes_on_the_results": {"notes": ["By their coarse meshes of k-points, the list's energies can be several meV off.", "The crystal's relaxation began in space group I2_12_12_1 with 14 atoms in the primitive cell, and didn't keep that symmetry.", "Another structure of this formula, one built by analogy with a form of Co₃Se₄, in space group Fd-3m, lies 55 meV per atom below the crystal.", "Another structure of this formula, a measured one (COD 1527086) in space group C2/m, lies 16 meV per atom below the crystal.", "Spins are opposed in all of the Fe1–Fe2 pairs at 2.67 Å and in all of the Fe2–Fe2 pairs at 2.79 Å. The spins form (001) layers 0.9 to 1.4 Å apart, two up and two down.", "This is the lowest state found from 26 collinear starts. The list's distances and energies, per Fe, are from rougher runs with fewer k-points, on one structure from earlier in the search, far from the final one. With the two compared states relaxed and with the full k-points, this state lies 39 meV per Fe below the state that parallel spins led to. Some spins of a parallel start turned over by themselves, so there is no relaxed parallel state to compare with. The list leaves out further states, from −245 up. In the list, the states at −361, −356, −294 and 0 are metals.", "By our own fit to the orders' energies, the Fe–Fe pairs at 2.73 Å favour opposed spins, yet this order has half of them parallel. So a non-collinear order, which this search leaves out, may be lower on the undistorted crystal, although this order's distortion can make up for that."]}}